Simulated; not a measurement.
{"formula": "Ba2Au3In4Bi", "space_group": "P-4m2", "property": "optical response and colour of a metal", "method": {"name": "r²SCAN", "program": "dft", "known_error": "In our tests on 21 metals, its reflectance near 633 nm missed the measured one by 4 percentage points in the median, but by 19 to 28 in copper, TiN and AuAl₂, and in an earlier test by 38 in VN."}, "notes": ["The spectrum is that of independent particles, without local fields or spin–orbit coupling. The free electrons' damping isn't calculated, but taken as 0.1 eV. The transitions between bands are smeared by 0.1 eV, and their lifetimes, which would smooth peaks and dips, are left out.", "A reflectance is a flat surface's at normal incidence, and the colour is that of its mirror reflection in daylight. They and ε are means over polarisations. The film is free-standing and has that mean ε, and the sunlight is AM1.5G. The sphere is far smaller than the wavelength, and a value for a range is a mean over photon energy.", "r²SCAN puts the filled d bands of Au too high, so any transitions from them begin too low, in a true metal by some tenths of an eV.", "The lowest plasmon is taken as the first energy at which ε₁ rises through zero with an ε₂ under 2, or under 5 if that zero is sharp. The strongest peak of energy loss can lie far higher. Over 8 eV ε₁ often grazes zero, so the plasmon can be many eV wide, and another zero could have counted. Its energy hasn't been tested against measurement."], "structure": {"cell": {"a": 4.887, "c": 11.651}, "sites": [["Ba", "2g", 0, 0.5, 0.2543], ["Au", "1a", 0, 0, 0], ["Au", "2g", 0, 0.5, 0.6211], ["In", "1c", 0.5, 0.5, 0.5], ["In", "1d", 0, 0, 0.5], ["In", "2g", 0, 0.5, 0.8552], ["Bi", "1b", 0.5, 0.5, 0]], "relaxed_in": "r²SCAN", "starting_structure": "a calculated one from the Alexandria database"}, "values": {"unscreened_plasma_energy_of_free_electrons_eV": 3.3, "least_unscreened_plasma_energy_over_polarisations_eV": 1.87, "polarisation_of_plasmon_and_onset": "across c", "lowest_plasmon_eV": 10.36, "interband_onset_eV": null, "reflectance_percent": {"450 nm": 54, "550 nm": 56, "633 nm": 58, "650 nm": 58}, "permittivity_at_633_nm": {"ε1": -4.8, "ε2": 18}, "interband_ε2": {"0.5 eV": 73, "0.75 eV": 62, "1 eV": 43, "1.25 eV": 27, "1.5 eV": 25, "2 eV": 18, "3 eV": 12, "5 eV": 5.6}, "plasmonic_quality_−ε1/ε2_at_633_nm": 0.26, "colour_CIELAB": {"L*": 80, "a*": 1, "b*": 2, "C*": 2}, "sunlight_absorbed_by_an_opaque_piece_percent": 38, "daylight_through_a_10_nm_film_percent": 27, "width_of_hyperbolic_range_eV": 0.0, "absorption_of_a_small_sphere_in_water_um2_per_um3": {"400 to 700 nm": 18, "700 to 1350 nm": 5.3}, "mean_interband_ε2_from_800_to_2500_nm": 45}, "ground_state": {"method": "r²SCAN", "program": "dft", "energy_above_hull_meV_per_atom": 58, "magnetic_order": "none"}, "notes_on_the_results": {"notes": ["The free electrons' plasma energy is 3.30 eV (3.8 across c and 1.9 along c). The plasmon is given for light polarised across c, where the crystal conducts best. With the transitions between bands, the lowest plasmon lies at 10.36 eV, where that polarisation's ε₁ rises through zero and ε₂, with the free electrons' part, is 0.92.", "For light polarised across c, the ε₂ of the transitions between bands is already over 1 at 0.3 eV, the lowest energy that is looked at, so no onset is given. A clear window, in which it stays under 1 just above the plasmon, is looked for only where the plasmon lies under 5 eV.", "At 633 nm, by axis, ε is −7.7 + 20i across c and 0.96 + 16i along c. Depending on the polarisation, it reflects 62% across c and 49% along c, a contrast of 13 points.", "The absorption of a small sphere of it in water has no strong, clear peak between 0.5 and 5 eV, but rises to 89 μm² per μm³ by 5 eV. The sphere's plasmon needs ε₁ near −3.5 and a small ε₂.", "From 0.3 eV, the lowest energy that is looked at, to 0.83 eV, ε₁ is negative for one polarisation and positive for another, and that is the widest of several such stretches. But to count as hyperbolic it has to be larger in size than ε₂ in both, and no such range is 0.05 eV wide. Within that stretch it comes nearest at 0.31 eV, where ε is −66 + 119i across c and 39 + 77i along c."]}, "run_times": {"this_property": ["r²SCAN single point with independent-particle optics (10 atoms, 256 k-points, 128-point k-mesh for the optics, 160 bands, k·p interpolation between the k-points): 2.2 min on 4 vCPUs (AMD EPYC)."]}}